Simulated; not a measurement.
{"formula": "BaZn2Sb2", "space_group": "Pnma", "property": "quasiparticle band gap", "method": {"name": "G₀W₀ from HSE06, without phonons or spin–orbit coupling", "program": "dft"}, "notes": ["Spin–orbit coupling on Sb can narrow the gap by tenths of an eV or more where its p or d states form a band edge, above all a degenerate one.", "The DFT code gives the quasiparticle levels, and our own scripts extrapolate them in plane waves and k-points and interpolate them onto a denser mesh of k-points."], "caution": "Some of these results are doubtful; see the notes after them.", "structure": {"cell": {"a": 10.523, "b": 4.495, "c": 11.578}, "sites": [["Ba", "4c", 0.2452, 0.25, 0.1775], ["Zn", "4c", 0.0516, 0.25, 0.8801], ["Zn", "4c", 0.0975, 0.25, 0.4513], ["Sb", "4c", 0.3501, 0.25, 0.4628], ["Sb", "4c", 0.476, 0.25, 0.8385]], "relaxed_in": "r²SCAN+rVV10", "starting_structure": "a calculated one from the Materials Project"}, "values": {"band_gap_eV": 0.41, "gap_type": "direct", "valence_top_at": "Γ", "conduction_bottom_at": "Γ", "least_direct_gap_eV": 0.41, "numerical_error_eV": 0.06, "quasiparticle_weight_at_valence_top": 0.78, "quasiparticle_weight_at_conduction_bottom": 0.79, "gap_between_the_same_states_in_HSE06_eV": 0.24, "gap_between_the_same_states_with_bare_exchange_eV": 4.3, "band_gap_with_spin_orbit_eV": null}, "ground_state": {"method": "r²SCAN+rVV10", "program": "dft", "energy_above_hull_meV_per_atom": 0, "band_gap_eV": 0.06, "band_gap_with_spin_orbit_eV": 0.0, "magnetic_order": "none"}, "notes_on_the_results": {"notes": ["On 8 k-points, with the screening and the empty bands cut off at 100 eV, G₀W₀'s gap is an unconverged 0.30 eV. Extrapolating the mesh, from 4 and 8 points, changes that by +0.02 eV. Extrapolating the basis, by runs with harder PAW files and cutoffs of up to 260 eV on a coarser mesh, and by a remainder that is fitted to higher cutoffs in small cells, changes it by +0.09 eV. The numerical error is about ±0.06 eV, mostly from the basis.", "A gap as narrow as HSE06's screens too strongly, and one step of GW from it is unreliable.", "Spin–orbit coupling leaves r²SCAN with little or no gap, so its effect isn't estimated.", "The gap with spin–orbit coupling isn't given. The coupling's effect is taken from r²SCAN's band edges, and without a hybrid the crystal has hardly any gap.", "The remaining notes are on the crystal's structure and ground state.", "Learned potentials relaxed some other structures of this formula and put them higher, and DFT didn't calculate them, so one may still be lower."], "on_the_method": {"known_error": "We have no test from so narrow a gap in HSE06, and in our tests on six crystals whose gaps in r²SCAN are too narrow to start from, G₀W₀ from HSE06 without spin–orbit coupling was 0.1 to 0.5 eV wider than the measured gap."}}, "run_times": {"this_property": ["G₀W₀@HSE06 quasiparticle energies with their ground state, 4 runs (20 atoms): from 74 s (4 k-points, 1,371 bands, 100 eV screening cutoff) to 7.3 min (2 k-points, 2,820 bands, 165 eV screening cutoff) on 16 vCPUs (Intel Xeon), summing to 14 min.", "G₀W₀@HSE06 quasiparticle energies with their ground state (20 atoms, 2 k-points, 1,371 bands, 100 eV screening cutoff): 2.9 min on 4 vCPUs (Intel Xeon).", "G₀W₀@HSE06 quasiparticle energies with their ground state (20 atoms, 2 k-points, 5,397 bands, 260 eV screening cutoff): 6.2 min on 60 vCPUs (Intel Xeon).", "r²SCAN+rVV10 single point with band energies (20 atoms, 84 k-points, bands at 3 k-points): 21 s on 16 vCPUs (Intel Xeon).", "r²SCAN single point (20 atoms, 20 k-points): 18 s on 4 vCPUs (AMD EPYC).", "r²SCAN single point (20 atoms, 192 k-points): 21 s on 16 vCPUs (AMD EPYC).", "r²SCAN single point with band energies, 3 runs (20 atoms, 84 k-points): from 15 s (bands at 4 k-points) to 38 s (bands at 102 k-points) on 16 vCPUs (AMD EPYC), summing to 69 s.", "r²SCAN+SOC single point with band energies (20 atoms, 60 k-points, with a search for the band edges over many further k-points): 1.8 min on 16 vCPUs (Intel Xeon).", "r²SCAN single point with band energies (20 atoms, 84 k-points, bands at 4 k-points): 15 s on 16 vCPUs (Intel Xeon).", "Together these used 11 vCPU-hours."]}}